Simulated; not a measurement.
{"formula": "SrRh2Sn2", "space_group": "P4/nmm", "property": "electron–phonon coupling and superconductivity", "method": {"name": "Harmonic phonons and their coupling to the electrons by linear response in PBEsol, with spin–orbit coupling, and then the isotropic Eliashberg equations, with an assumed μ* of 0.13, the conventional value (arXiv:cond-mat/9604124), which we take at the phonons' root mean square energy", "program": "dft", "known_error": "In our tests on 11 heavy superconductors it gave 0.4 to 3.4 times the measured transition temperatures, and typically 0.8 times."}, "notes": ["The mesh of phonons stands for a supercell 13 Å wide. The electrons' smearing of 0.4 eV, with which the phonons were calculated, can hide a weak charge-density wave. For the sums over the Fermi surface, the phonons and their coupling were interpolated onto a much denser mesh.", "A transition temperature of zero means that none was found down to 0.1 K.", "Our own script gets the gap at 0 K, which is Δ and not 2Δ, from the isotropic transition by Mitrović's fit, the coherence length from that gap, and the penetration depth from λ and the plasma energy, as means over directions for a crystal without defects.", "It's in PBEsol since we don't run r²SCAN's linear response with spin–orbit coupling."], "caution": "Some of these results are doubtful; see the notes after them.", "structure": {"origin_choice": 2, "cell": {"a": 4.538, "c": 10.761}, "sites": [["Sr", "2c", 0.25, 0.25, 0.2449], ["Rh", "2a", 0.75, 0.25, 0], ["Rh", "2c", 0.25, 0.25, 0.6299], ["Sn", "2b", 0.75, 0.25, 0.5], ["Sn", "2c", 0.25, 0.25, 0.8752]], "relaxed_in": "r²SCAN", "starting_structure": "a calculated one from the Open Quantum Materials Database"}, "values": {"electron_phonon_coupling_lambda": 0.4, "lambda_by_the_element_that_moves": {"Sr": 0.07, "Rh": 0.16, "Sn": 0.17}, "three_lowest_branches_share_of_lambda_percent": 40, "most_strongly_coupled_share_of_the_zone_that_gives_half_of_lambda_percent": 45, "superconducting_temperature_K": 0.16, "superconducting_temperature_at_other_mu_star_K": {"0.10": 0.38, "0.16": 0}, "superconducting_temperature_anisotropic_K": 0.19, "superconducting_temperature_by_mcmillans_formula_K": 0.19, "superconducting_temperature_by_allen_and_dynes_formula_K": 0.19, "superconducting_gap_meV": 0.024, "london_penetration_depth_nm": 65, "coherence_length_nm": 2900, "sommerfeld_coefficient_with_phonon_enhancement_mJ_per_K2_per_mol_of_formula_units": 7.9, "states_of_both_spins_at_fermi_level_per_eV_per_atom": 0.48, "plasma_energy_eV": 3.6, "root_mean_square_fermi_speed_1e6_m_per_s": 0.47, "coupling_weighted_logarithmic_mean_phonon_energy_meV": 9.1, "coupling_weighted_root_mean_square_phonon_energy_meV": 12, "lambda_times_mean_square_phonon_energy_meV2": 58, "phonon_energy_below_which_half_of_lambda_lies_meV": 8.3, "highest_phonon_energy_meV": 27}, "ground_state": {"method": "r²SCAN", "program": "dft", "energy_above_hull_meV_per_atom": 0, "magnetic_order": "none"}, "notes_on_the_results": {"notes": ["The values aren't for the structure given, but for the one to which it relaxes again in PBEsol without spin–orbit coupling, where its volume is 2.1% smaller.", "The anisotropic transition temperature is from equations that let the gap vary over the Fermi surface, and follow the density of states away from the Fermi level. At a quarter of that temperature, the middle 90% of the states at the Fermi level have gaps of 0.017 to 0.034 meV, a spread of 64% of their mean. With a transition under 1 K, that spread is unsure, and isn't among the values.", "With an eighth of the points on the mesh for the Fermi surface, λ comes out within 1%, and the transition within 0.1 K. The full mesh's density of states is within 3% of the converged one. The phonons' own mesh wasn't refined. At q = (0, 0, 0.5), q = (0.5, 0, 0.5) and q = (0.5, 0.5, 0.5) in the reciprocal axes of the cell that is given, where a distortion would double the primitive cell, the phonons are merely interpolated, so an instability there could be missed."]}, "run_times": {"this_property": ["PBEsol single point, 2 runs (10 atoms): 8 s (75 k-points) and 21 s (384 k-points) on 4 vCPUs (Intel Xeon).", "PBEsol relaxation (10 atoms, 192 k-points, 5 steps): 29 s on 4 vCPUs (Intel Xeon).", "PBEsol+SOC DFPT electron–phonon coupling with its ground state, Boltzmann resistivity and Eliashberg equations (10 atoms, 216 k-points, 8-point q-mesh, 4,096-point fine k- and q-mesh): 2.6 h on 60 vCPUs (Intel Xeon).", "Together these used 157 vCPU-hours."]}}